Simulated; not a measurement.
{"formula": "LaYZn2Ga2", "space_group": "P3m1", "property": "Bader charges", "method": {"name": "r²SCAN, with Bader's analysis of the density", "program": "our DFT code", "known_error": "In our tests on over 100 crystals, our DFT code's and VASP's mean charges of an element differed by 0.01 e in the median, and by about 0.3 e at most, in perchlorates, where our DFT code's match a calculation with all the electrons."}, "notes": ["Sites are numbered by element in the order of the structure's list, and are given only where an element's atoms differ by 0.05 e or more.", "A Bader charge is not an oxidation state: in a salt it's usually smaller, and in an alloy it also counts how the atoms share the space.", "Our own script averages the atoms' charges, and gives any maximum of the density on a bond between two like atoms of a non-metal or metalloid to those atoms.", "Electrons between the atoms, as in an electride, count as an atom's unless the density has a maximum there."], "values": {"mean_charges_e": {"La": 1.39, "Y": 1.62, "Zn": -0.55, "Ga": -0.95}, "charges_of_unlike_sites_e": {"Zn1": -0.61, "Zn2": -0.5}, "mean_basin_volumes_Å3": {"La": 23.9, "Y": 16.2, "Zn": 20.3, "Ga": 24.4}}, "structure": {"cell": {"a": 4.44, "c": 7.58}, "sites": [["La", "1a", 0, 0, 0], ["Y", "1a", 0, 0, 0.4978], ["Zn", "1b", "1/3", "2/3", 0.3015], ["Zn", "1c", "2/3", "1/3", 0.75], ["Ga", "1b", "1/3", "2/3", 0.7019], ["Ga", "1c", "2/3", "1/3", 0.2377]], "relaxed_in": "r²SCAN", "starting_structure": "a calculated one from the Open Quantum Materials Database"}, "ground_state": {"method": "r²SCAN", "program": "our DFT code", "energy_above_hull_meV_per_atom": 0, "magnetic_order": "none"}, "run_times": {"this_property": ["Our DFT code, r²SCAN single point with Bader charges (6 atoms, 847 k-points): 29 s on 4 vCPUs (AMD EPYC)."]}}